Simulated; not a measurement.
{"formula": "HoB12", "space_group": "Fm-3m", "property": "electron–phonon coupling and superconductivity", "method": {"name": "Harmonic phonons and their coupling to the electrons by linear response in r²SCAN, without spin–orbit coupling, and then the isotropic Eliashberg equations, with an assumed μ* of 0.13, the conventional value (arXiv:cond-mat/9604124), which we take at the phonons' root mean square energy", "program": "our DFT code", "known_error": "In our tests on 39 superconductors it gave 0.3 to 5.5 times the measured transition temperature, and typically 1.3 times, on 20 its λ was typically 1.5 times the value inferred from experiment, and a few metals that hardly superconduct, or don't, got transitions of up to 12 K, but no crystal in those tests has 4f moments."}, "notes": ["The mesh of phonons stands for a supercell 13 Å wide. The electrons' smearing of 0.4 eV, with which the phonons were calculated, can hide a weak charge-density wave. For the sums over the Fermi surface, the phonons and their coupling were interpolated onto a much denser mesh.", "The 4f moments of Ho, which would break the pairs and could remove any transition, are left out.", "A transition temperature of zero means that none was found down to 0.1 K.", "The remaining notes are on the crystal's structure and ground state.", "Ho is calculated as trivalent, with its 4f electrons held in the core, so their moment and levels are left out. Its PAW file is pslibrary's, regenerated with an added f projector that was set by agreement with VASP."], "values": {"electron_phonon_coupling_lambda": 0.29, "lambda_by_the_element_that_moves": {"Ho": 0.07, "B": 0.22}, "three_lowest_branches_share_of_lambda_percent": 24, "most_strongly_coupled_share_of_the_zone_that_gives_half_of_lambda_percent": 38, "superconducting_temperature_without_4f_moments_K": 0.0, "superconducting_temperature_at_other_mu_star_without_4f_moments_K": {"0.10": 0.13, "0.16": 0}, "superconducting_temperature_anisotropic_without_4f_moments_K": 0.0, "sommerfeld_coefficient_with_phonon_enhancement_mJ_per_K2_per_mol_of_formula_units": 2.9, "states_of_both_spins_at_fermi_level_per_eV_per_atom": 0.07, "plasma_energy_eV": 5.4, "root_mean_square_fermi_speed_1e6_m_per_s": 1.11, "coupling_weighted_logarithmic_mean_phonon_energy_meV": 40, "coupling_weighted_root_mean_square_phonon_energy_meV": 61, "lambda_times_mean_square_phonon_energy_meV2": 1100, "phonon_energy_below_which_half_of_lambda_lies_meV": 41, "highest_phonon_energy_meV": 130}, "structure": {"cell": {"a": 7.475}, "sites": [["Ho", "4a", 0, 0, 0], ["B", "48i", 0.5, 0.169, 0.169]], "relaxed_in": "r²SCAN", "starting_structure": "a calculated one from the Materials Project"}, "ground_state": {"method": "r²SCAN", "program": "our DFT code", "energy_above_hull_meV_per_atom": 0, "magnetic_order_without_4f_moments": "none"}, "notes_on_the_results": {"notes": ["With an eighth of the points on the mesh for the Fermi surface, λ comes out within 1%. The full mesh's density of states is within 3% of the converged one. The phonons' own mesh wasn't refined. At q = (0.5, 0.5, 0.5) in the reciprocal axes of the cell that is given, where a distortion would double the primitive cell, the phonons are merely interpolated, so an instability there could be missed."]}, "run_times": {"this_property": ["Our DFT code, r²SCAN single point, 2 runs (13 atoms): 4 s (5×5×5 k-mesh) and 9 s (1,024 k-points) on 4 vCPUs (AMD EPYC).", "Our DFT code, r²SCAN relaxation (13 atoms, 7×7×7 k-mesh, 3 steps): 9 s on 4 vCPUs (AMD EPYC).", "Our DFT code, r²SCAN DFPT electron–phonon coupling with its ground state, Boltzmann resistivity and Eliashberg equations (13 atoms, 432 k-points, 16-point q-mesh, 8,192-point fine k- and q-mesh): 14 min on 32 vCPUs (AMD EPYC).", "Together these used 7.5 vCPU-hours."]}}